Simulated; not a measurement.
{"formula": "RbLi6SbO6", "space_group": "R-3m", "property": "effective masses", "method": {"name": "r²SCAN without spin–orbit coupling or phonons, as the bare bands' conductivity masses, averaged over each edge's carriers at 300 K", "program": "The DFT code and BoltzTraP2 26.3.1", "known_error": "In our tests against HSE06 with spin–orbit coupling, r²SCAN's mean masses were 8% off for the electrons of 12 semiconductors and 13% off for the holes of nine, which were mostly too light."}, "notes": ["A carrier's mass is the harmonic mean over directions.", "The distance to the next band is the least at one k-point, among the states within 0.1 eV of the edge.", "The remaining notes are on the crystal's structure and ground state.", "The gap in r²SCAN is typically 20 to 30% too narrow, by our tests."], "values": {"electron_mass_mₑ": 0.51, "electron_masses_by_direction_mₑ": {"in the ab plane": 0.47, "along c": 0.64}, "electron_density_of_states_mass_mₑ": 0.51, "effective_density_of_conduction_states_at_300_K_per_cm3": 9e+18, "conduction_bottom_at": "Γ", "distance_to_the_next_conduction_band_eV": 3.33, "hole_mass_mₑ": 1.8, "hole_masses_by_direction_mₑ": {"in the ab plane": 1.4, "along c": 4.6}, "hole_density_of_states_mass_mₑ": 2.0, "effective_density_of_valence_states_at_300_K_per_cm3": 7e+19, "valence_top_at": "Γ", "distance_to_the_next_valence_band_eV": 0.33}, "structure": {"cell": {"a": 8.273, "c": 7.205}, "sites": [["Rb", "3a", 0, 0, 0], ["Li", "18g", 0.343, 0, 0.5], ["Sb", "3b", 0, 0, 0.5], ["O", "18h", 0.1182, 0.8818, 0.6532]], "relaxed_in": "r²SCAN", "starting_structure": "a calculated one, made by putting other elements into a structure from the Materials Project or the Crystallography Open Database and relaxing it with the learned potential PET-OMat"}, "ground_state": {"method": "r²SCAN", "program": "dft", "energy_above_hull_meV_per_atom": 0, "magnetic_order": "none"}, "run_times": {"this_property": ["r²SCAN single point with band energies, 3 runs (14 atoms, 80 k-points): from 8 s (bands at 8 k-points) to 14 s (bands at 71 k-points) on 4 vCPUs (Intel Xeon), summing to 34 s.", "r²SCAN single point with band energies, 3 runs (14 atoms, 80 k-points): from 5 s to 10 s (both of those: bands at 320 k-points) on 16 vCPUs, summing to 24 s.", "BoltzTraP2, band interpolation and Boltzmann transport (14 atoms, 4 bands, 294 irreducible k-points): 14 s on 4 vCPUs (AMD EPYC).", "Together these used 9.6 vCPU-minutes."]}}